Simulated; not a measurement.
{"formula": "Sr2MnGaO5", "space_group": "Fmmm", "property": "refractive index and optical absorption", "method": {"name": "r²SCAN+U by independent particles, moved to HSE06's gap, without excitons, local fields, phonons or spin–orbit coupling", "program": "dft", "known_error": "We have no test on magnets, and in our tests on 54 other crystals with direct gaps over 1.2 eV, it missed the refractive index measured below the gap by 3% on average."}, "notes": ["In a magnet one shift for all transitions is crude, and those within an ion's own shell, which colour many such crystals, are missing.", "The onsets share the error of HSE06's gap. In our tests on 44 magnetic insulators of 3d metals, HSE06 missed the measured gap, mostly an edge of absorption, by 0.7 eV on average, and was usually too wide.", "The remaining notes are on the crystal's structure and ground state.", "The crystal lies 21 meV per atom above another structure of this formula, a measured one (COD 1525541) in space group Ima2.", "In our tests on oxides, the gap in r²SCAN with a U missed measured ones by 0.5 eV on average, and was about as often too wide as too narrow.", "r²SCAN+U can choose the wrong magnetic order, or give one to a crystal that really has none."], "values": {"refractive_index_at_long_wavelengths": 1.94, "electronic_permittivity": 3.77, "refractive_index_at_589_nm": 1.99, "refractive_index_at_589_nm_by_polarisation": {"along a": 2.03, "along b": 2.02, "along c": 1.93}, "birefringence_at_long_wavelengths": 0.076, "birefringence_at_589_nm": 0.101, "abbe_number": 22, "onset_of_direct_absorption_at_1_per_μm_eV": 3.29, "onset_above_band_gap_eV": 0.34, "onset_of_direct_absorption_at_10_per_μm_eV": 3.87, "direct_absorption_at_589_nm_per_μm": 0, "efficiency_of_an_ideal_solar_cell_0.5_μm_thick_by_direct_absorption_percent": 2.2}, "structure": {"cell": {"a": 7.605, "b": 7.694, "c": 16.49}, "sites": [["Sr", "16m", 0, 0.2384, 0.1385], ["Mn", "8d", 0.25, 0, 0.25], ["Ga", "8g", 0.3174, 0, 0], ["O", "8f", 0.25, 0.25, 0.25], ["O", "8h", 0, 0.3276, 0], ["O", "8i", 0, 0, 0.2547], ["O", "16n", 0.2301, 0, 0.1037]], "relaxed_in": "r²SCAN+U (U = 1.7 eV on Mn)", "starting_structure": "a calculated one from the Materials Project"}, "ground_state": {"method": "r²SCAN+U", "program": "dft", "energy_above_hull_meV_per_atom": 21, "magnetic_order": "antiferromagnetic"}, "notes_on_the_results": {"notes": ["Every transition is moved up by 1.39 eV, which makes the least direct gap 3.02 eV, as in HSE06. The band gap in HSE06 is 2.95 eV, and without phonons nothing is absorbed between the two.", "The transition across r²SCAN+U's least direct gap, at Γ, is forbidden or nearly so: its Kane energy 2|p|²/m is under 0.01 eV. The first transition at that point whose mean Kane energy is 1 eV or more lies 0.80 eV higher.", "Some polarisation reaches 1 per μm at 3.26 eV, and at 5.20 eV all of them do, a spread of 1.93 eV. By axis, it is first reached at 3.26 eV along a, 3.26 eV along b and 5.20 eV along c.", "Up to 10 eV, the mean ε₂, smoothed by 0.1 eV, has peaks of 1.3 at 4.1 eV and 4.3 at 6.5 eV.", "Sunlight (AM1.5G) offers 2.1 mA/cm² above the band gap of 2.95 eV, of which a film 500 nm thick on a mirror, with no reflection at its front, absorbs 0.9 by direct transitions. With only the radiative loss of a perfect absorber with that gap, a film's efficiency would be 2.2%.", "The remaining notes are on the crystal's structure and ground state.", "The crystal's relaxation began in space group C2/m with 18 atoms in the primitive cell, and ended within 0.03 Å of the higher symmetry of space group Fmmm."]}, "run_times": {"this_property": ["HSE06 single point with band energies (18 atoms, 32 k-points, bands at 2 k-points, spin-polarised): 33 s on 16 vCPUs (AMD EPYC).", "r²SCAN+U single point with independent-particle optics (18 atoms, 147 k-points, 161 bands, k·p interpolation between the k-points, spin-polarised): 63 s on 16 vCPUs (AMD EPYC).", "r²SCAN+U single point with independent-particle optics (18 atoms, 147 k-points, 1 k-point for the optics, 56 empty bands, spin-polarised): 35 s on 16 vCPUs (AMD EPYC).", "Together these used 35 vCPU-minutes."]}}